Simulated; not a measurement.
{"formula": "Cs2NaFeCl6", "space_group": "Fm-3m", "property": "relaxed structure and ground state", "method": {"name": "r²SCAN", "program": "VASP 6.6.1", "in_general": "The crystal is relaxed with density functional theory in VASP, a plane-wave PAW code, using r²SCAN, a meta-GGA functional, with spin. DFT starts from a learned potential's guess (PET-MAD or PET-OMat) where that lies near the starting structure, and from the starting structure too where the guess goes far. A few collinear magnetic orders are tried wherever a moment survives, and the relaxation keeps the starting symmetry unless such an order lowers it. All this is at 0 K, for perfectly ordered crystals, without zero-point energy, spin–orbit coupling, a Hubbard U or long-range dispersion forces. VASP gives the energies, forces and stresses, and our own optimiser moves the atoms and the cell, with the stress corrected for the finite cutoff."}, "values": {"volume_Å3_per_atom": 27.72, "density_g_per_cm3": 3.34, "formation_energy_eV_per_atom": -1.844, "cohesive_energy_eV_per_atom": 3.32, "band_gap_eV": 1.7, "least_direct_gap_eV": 1.7, "magnetic_order": "antiferromagnetic", "net_spin_moment_μB_per_formula_unit": 0.0, "largest_atomic_spin_moment_μB": 4.01}, "structure": {"cell": {"a": 10.35}, "sites": [["Cs", "8c", 0.25, 0.25, 0.25], ["Na", "4a", 0, 0, 0], ["Fe", "4b", 0.5, 0.5, 0.5], ["Cl", "24e", 0.268, 0, 0]], "relaxed_in": "r²SCAN", "starting_structure": "a measured one from the Crystallography Open Database", "before_relaxation": {"space_group": "Fm-3m", "cell": {"a": 10.34}, "sites": [["Cs", "8c", 0.25, 0.25, 0.25], ["Na", "4a", 0, 0, 0], ["Fe", "4b", 0.5, 0.5, 0.5], ["Cl", "24e", 0.2696, 0, 0]]}}, "measured": ["Measured at 300 K: a = 10.340 Å (Wei et al., Journal of Materials Chemistry C, 2017; COD 7236989). The relaxed volume is 0.3% larger. In the measured cell, the relaxed fractional coordinates put every atom within 0.02 Å of its measured place."], "notes_on_the_results": {"notes": ["Relaxed Cs₂NaFeCl₆: space group Fm-3m, 10 atoms in the primitive cell, 27.72 Å³ per atom, 3.34 g/cm³", "Neighbours: Cs has 12 Cl at 3.66 Å [CsCl₁₂ cuboctahedron]. Na has 6 Cl at 2.77 Å [NaCl₆ octahedron]. Fe has 6 Cl at 2.40 Å [FeCl₆ octahedron]. Cl has 1 Fe at 2.40 Å, 1 Na at 2.77 Å and 4 Cs at 3.66 Å.", "Formation energy: −1.844 eV per atom, from bcc Cs (space group Im-3m), bcc Na (space group Im-3m), ferromagnetic bcc Fe (space group Im-3m) and Cl₂ molecules.", "Magnetism: antiferromagnetic, with no net moment. Spins are opposed in 2/3 of the Fe–Fe pairs at 7.32 Å and in none at 10.35 Å. The spins form alternating (100) layers, 5.2 Å apart. The moments within atomic spheres, whose radii are about 0.4 of each atom's shortest bond and so grow with it, are Fe ±4.01, Cl ±0.11 μB.", "This is the lowest state found from four collinear starts. On the structure relaxed from parallel spins, rougher runs with fewer k-points give the states these energies in meV per Fe, by the share of Fe–Fe pairs that are opposed: this order (2/3 at 7.32 Å), −6.1; half at 7.32 Å, −4.9; parallel, 0; no moments, +2355. With the full k-points, and relaxed only where that promised a gain, this state lies 5.9 meV per Fe below parallel spins. This order promised next to none, so its structure is the one to which the parallel start relaxed. In the list, the state at +2355 is a metal.", "Band gap (r²SCAN): 1.70 eV, direct. That is in the zone of the magnetic cell, which is twice as large as the crystal's primitive cell and folds its bands."]}, "run_times": {"this_calculation": ["VASP, r²SCAN single point, 7 runs: from 2.2 min (10 atoms, 16 k-points, light settings) to 14 min (20 atoms, 16 k-points, spin-polarised, light settings) on 4 vCPUs (AMD EPYC), summing to 55 min.", "VASP, r²SCAN single point (20 atoms, 32 k-points, spin-polarised): 8.4 min on 16 vCPUs (AMD EPYC).", "The learned potential PET-OMat, finite-difference Hessian to precondition DFT's relaxation (10 atoms): 13 s on 4 vCPUs (AMD EPYC).", "VASP, r²SCAN relaxation (10 atoms, 16 k-points, spin-polarised, 3 steps): 6.8 min on 16 vCPUs (Intel Xeon).", "VASP, r²SCAN single point with band energies (20 atoms, 32 k-points, bands at 54 k-points, spin-polarised): 23 min on 16 vCPUs (Intel Xeon).", "Together these used 14 vCPU-hours."]}}